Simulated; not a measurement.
{"formula": "HgTiMoO6", "space_group": "P3", "property": "band gap", "method": {"name": "HSE06, without phonons or spin–orbit coupling, but for the values that name the coupling", "program": "dft", "known_error": "In our tests on 25 oxides of early transition metals to which it gave 2 to 4 eV, HSE06 missed the measured gap, mostly an edge of absorption, by 0.4 eV on average, and was usually too wide."}, "notes": ["HSE06's band edges were sought on its k-mesh, at points where the ground state's bands lie at or near their edges, and where its own levels pointed to a narrower gap. So a place that symmetry doesn't fix is usually taken from those bands, and is only rough.", "The change that spin–orbit coupling makes to the gap is from HSE06 made self-consistent with it.", "Coordinates of k are in the reciprocal axes of the conventional cell."], "structure": {"cell": {"a": 5.155, "c": 4.876}, "sites": [["Hg", "1a", 0, 0, 0], ["Ti", "1b", "1/3", "2/3", 0.4232], ["Mo", "1c", "2/3", "1/3", 0.5235], ["O", "3d", 0.3698, 0.0038, 0.692], ["O", "3d", 0.382, 0.3721, 0.257]], "relaxed_in": "r²SCAN", "starting_structure": "a calculated one from the Alexandria database"}, "values": {"band_gap_eV": 3.05, "gap_type": "indirect", "valence_top_at": "M", "conduction_bottom_at": "near k = (0.32, 0.33, 0.22)", "least_direct_gap_eV": 3.3, "least_direct_gap_at": "M", "band_gap_with_spin_orbit_eV": 2.98, "least_direct_gap_with_spin_orbit_eV": 3.25}, "ground_state": {"method": "r²SCAN", "program": "dft", "energy_above_hull_meV_per_atom": 71, "band_gap_eV": 2.1, "band_gap_with_spin_orbit_eV": 2.03, "magnetic_order": "none"}, "run_times": {"this_property": ["HSE06 single point with band energies, 2 runs (9 atoms): 12 s (96 k-points, bands at 2 k-points) and 18 s (4×4×4 k-mesh, bands at 1 k-point) on 16 vCPUs.", "HSE06+SOC single point with band energies (9 atoms, 4×4×4 k-mesh, bands at 1 k-point): 1.9 min on 16 vCPUs (Intel Xeon).", "Together these used 39 vCPU-minutes."]}}